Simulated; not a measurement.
{"formula": "K2LaNpO6", "space_group": "Fm-3m", "property": "electric field gradients and quadrupole couplings", "method": {"name": "r²SCAN", "program": "dft", "known_error": "In our tests on 74 crystals, 83 quadrupole couplings of various elements lay typically 10% from the measured ones, and within 25% four times in five, though small ones can be far off."}, "notes": ["The gradients are for atoms at rest. Vzz is the tensor's principal value of largest size. A coupling is the size of eQVzz/h, for the isotope's tabulated quadrupole moment Q (Stone, IAEA, INDC(NDS)-0833, 2021).", "Spin–orbit coupling is left out, which can move the gradients at and beside Np. In our tests it moved some heavy elements' by next to nothing, and Bi's in Bi₂Se₃ by over half.", "The remaining notes are on the crystal's structure and ground state.", "Where empty 5f levels set the gap, that in r²SCAN can be far narrower than a hybrid functional's, and we haven't tested it against measurement.", "With spin–orbit coupling a gap in r²SCAN is usually too narrow, so it needn't be nearer the real one than the gap without."], "structure": {"cell": {"a": 8.786}, "sites": [["K", "8c", 0.25, 0.25, 0.25], ["La", "4a", 0, 0, 0], ["Np", "4b", 0.5, 0.5, 0.5], ["O", "24e", 0.2708, 0, 0]], "relaxed_in": "r²SCAN", "starting_structure": "a calculated one from the Alexandria database"}, "values": {"sites": {"K": {"Vzz_1e21_V_per_m2": 0.0}, "La": {"Vzz_1e21_V_per_m2": 0.0}, "Np": {"Vzz_1e21_V_per_m2": 0.0}, "O": {"Vzz_1e21_V_per_m2": 2.79, "asymmetry": 0.0, "Vzz_axis": "along ⟨100⟩ (towards a neighbouring Np)", "isotope": "17O", "quadrupole_coupling_size_MHz": 1.72, "highest_NQR_line_MHz": 0.517}}}, "ground_state": {"method": "r²SCAN", "program": "dft", "energy_above_hull_meV_per_atom": 26, "magnetic_order": "none"}, "notes_on_the_results": {"notes": ["Among the atoms of O, Vzz lies along 3 different directions.", "By Löwdin's projections, O's p orbital along the axis of Vzz holds 1.50 electrons, and the two across it 1.66 each on average. These counts move charge from anions to cations, so they compare only between sites with like neighbours, and to about 0.03 electron. In our tests an imbalance of under 0.2 electron followed the gradient poorly."]}, "run_times": {"this_property": ["r²SCAN single point with electric field gradients (10 atoms, 6×6×6 k-mesh): 14 s on 4 vCPUs (Intel Xeon).", "r²SCAN single point (10 atoms, 6×6×6 k-mesh): 14 s on 4 vCPUs (Intel Xeon).", "Together these used 1.9 vCPU-minutes."]}}